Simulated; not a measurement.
{"formula": "BaCa2Ga2Ge2", "space_group": "Immm", "property": "optical response and colour of a metal", "method": {"name": "r²SCAN", "program": "dft", "known_error": "In our tests on 21 metals, its reflectance near 633 nm missed the measured one by 4 percentage points in the median, but by 19 to 28 in copper, TiN and AuAl₂, and in an earlier test by 38 in VN."}, "notes": ["The spectrum is that of independent particles, without local fields or spin–orbit coupling. The free electrons' damping isn't calculated, but taken as 0.1 eV. The transitions between bands are smeared by 0.1 eV, and their lifetimes, which would smooth peaks and dips, are left out.", "A reflectance is a flat surface's at normal incidence, and the colour is that of its mirror reflection in daylight. They and ε are means over polarisations. The film is free-standing and has that mean ε, and the sunlight is AM1.5G. The sphere is far smaller than the wavelength, and a value for a range is a mean over photon energy.", "The lowest plasmon is taken as the first energy at which ε₁ rises through zero with an ε₂ under 2, or under 5 if that zero is sharp. The strongest peak of energy loss can lie far higher."], "values": {"unscreened_plasma_energy_of_free_electrons_eV": 2.57, "least_unscreened_plasma_energy_over_polarisations_eV": 1.11, "polarisation_of_plasmon_and_onset": "along a", "lowest_plasmon_eV": 0.74, "interband_onset_eV": 0.64, "width_of_clear_window_above_plasmon_eV": 0.0, "reflectance_percent": {"450 nm": 45, "550 nm": 43, "633 nm": 40, "650 nm": 40}, "permittivity_at_633_nm": {"ε1": 10, "ε2": 13}, "interband_ε2": {"0.5 eV": 5.1, "0.75 eV": 7.8, "1 eV": 7.7, "1.25 eV": 9.3, "1.5 eV": 13, "2 eV": 13, "3 eV": 12, "5 eV": 7.4}, "colour_CIELAB": {"L*": 71, "a*": -1, "b*": -3, "C*": 3}, "sunlight_absorbed_by_an_opaque_piece_percent": 58, "daylight_through_a_10_nm_film_percent": 28, "width_of_hyperbolic_range_eV": 0.37, "absorption_of_a_small_sphere_in_water_um2_per_um3": {"400 to 700 nm": 12, "700 to 1350 nm": 4.9}, "mean_interband_ε2_from_800_to_2500_nm": 8.8}, "structure": {"cell": {"a": 4.191, "b": 4.782, "c": 18.424}, "sites": [["Ba", "2a", 0, 0, 0], ["Ca", "4j", 0.5, 0, 0.1854], ["Ga", "4i", 0, 0, 0.4307], ["Ge", "4j", 0.5, 0, 0.3527]], "relaxed_in": "r²SCAN", "starting_structure": "a calculated one, made by putting other elements into a structure from the Materials Project or the Crystallography Open Database and relaxing it with the learned potential PET-OMat"}, "ground_state": {"method": "r²SCAN", "program": "dft", "energy_above_hull_meV_per_atom": 8, "magnetic_order": "none"}, "notes_on_the_results": {"notes": ["The free electrons' plasma energy is 2.57 eV (3.4 along a, 2.7 along b and 1.1 along c). The plasmon is given for light polarised along a, where the crystal conducts best. With the transitions between bands, the lowest plasmon lies at 0.74 eV, where that polarisation's ε₁ rises through zero and ε₂, with the free electrons' part, is 4.1. With such a loss a zero counts only if its width is under a fifth of its energy, and this one's width is 0.13 eV, which depends on the assumed damping. By axis, the lowest plasmons are: 0.74 eV along a, none under 8 eV (a zero at 1.02 eV is too damped) along b and none under 8 eV (a zero at 0.20 eV is too damped) along c.", "Up to 8 eV, the mean ε₂ of the transitions between bands has a local peak of 17 at 2.5 eV. For light polarised along a, the ε₂ of the transitions between bands first reaches 1 at 0.64 eV. It is over 1 at the plasmon, so no clear window, in which it would stay under 1, opens there.", "At 633 nm, by axis, ε is 11 + 17i along a, 7.7 + 8.4i along b and 12 + 14i along c. Depending on the polarisation, it reflects 45% along a, 33% along b and 42% along c, a contrast of 12 points.", "Between 0.5 and 5 eV, a small sphere of it in water absorbs with its most prominent peak at 0.70 eV, where its cross-section for each volume is 7.2 μm² per μm³ and ε is −2.7 + 4.5i for the polarisation that absorbs most. By 5 eV that cross-section has risen further, to 72. The sphere's plasmon needs ε₁ near −3.5 and a small ε₂.", "From 0.3 eV, the lowest energy that is looked at, to 0.67 eV the crystal is hyperbolic: ε₁ is negative for one polarisation and positive for another, and in both larger in size than ε₂. The loss matters least at 0.42 eV, where ε is −43 + 15i along a, −16 + 13i along b and 20 + 6.7i along c. Its upper end is set by the negative ε₁, and just beyond it ε is −4.2 + 4.7i along a."]}, "run_times": {"this_property": ["r²SCAN single point with independent-particle optics (7 atoms, 392 k-points, 67 empty bands, k·p interpolation between the k-points): 11 min on 4 vCPUs (AMD EPYC)."]}}